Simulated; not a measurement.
{"formula": "VFeCo", "space_group": "I4mm", "property": "magnetic ground state among collinear orders", "method": {"name": "r²SCAN", "program": "dft", "known_error": "On metals of V to Ni other than oxides and halides in our tests, it told rightly whether a magnet has a net moment or is an antiferromagnet in 82 of 96, made strong magnets' net moments 14% too large on average, and gave moments to 13 of 22 that have no magnetic order. Its competing phases and elements may have used any of our builds. Put on one zero, their energies agreed within 0.13 meV per atom in nine of ten, but about one magnetic run in fifty ended in another state."}, "notes": ["The moments are spins alone, and a site's is that within a sphere whose radius is about 0.4 of its atom's shortest bond.", "Moments that are too large can reverse the polarisation's sign, as they do in iron.", "r²SCAN puts the magnetic metals Cr, Fe and Co too low in energy beside many of their compounds, so one that has been made can seem unstable, most of all where that element is among its competing phases.", "In our tests r²SCAN made most magnetic metals' net moments too large, a few by over half. A weak moment can be several times too large, and even a large one may not be real."], "caution": "Some of these results are doubtful; see the notes after them.", "structure": {"cell": {"a": 2.926, "c": 8.419}, "sites": [["V", "2a", 0, 0, 0], ["Fe", "2a", 0, 0, 0.3328], ["Co", "2a", 0, 0, 0.6697]], "relaxed_in": "r²SCAN", "starting_structure": "a calculated one from the Alexandria database"}, "values": {"magnetic_order": "ferrimagnetic", "kind_of_order_is_decided_in_this_method": true, "net_moment_μB_per_formula_unit": 2.91, "magnetisation_T": 0.94, "site_moments_μB": {"V": -1.14, "Fe": 2.67, "Co": 1.77}, "spin_polarisation_at_fermi_level_percent": -47, "list_of_orders": [{"order": "the ground state's order (spins opposed in none of the Co–Fe pairs at 2.48 Å, all of the Fe–V pairs at 2.50 Å, all of the Co–V pairs at 2.51 Å and none of the Co–Fe pairs at 2.83 Å)", "energy_meV_per_magnetic_atom": 0}, {"order": "spins opposed in none of the Co–Fe pairs at 2.48 Å, all of the Fe–V pairs at 2.50 Å, none of the Co–V pairs at 2.51 Å and all of the Co–Fe pairs at 2.83 Å", "energy_meV_per_magnetic_atom": 7.6}, {"order": "spins opposed in half of the Co–Fe pairs at 2.48 Å and all at 2.83 Å (no moment on V)", "energy_meV_per_magnetic_atom": 173}]}, "ground_state": {"method": "r²SCAN", "program": "dft", "energy_above_hull_meV_per_atom": 83}, "notes_on_the_results": {"notes": ["By their coarse meshes of k-points, the list's energies can be several meV off.", "The polarisation is averaged over about 0.1 eV, and is negative since it favours the minority spin.", "Spins are parallel out to 2.48 Å, and opposed in all of the Fe–V pairs at 2.50 Å and in all of the Co–V pairs at 2.51 Å.", "This is the lowest state found from 17 collinear starts. The list's distances and energies, per V or Fe or Co atom, are from rougher runs with fewer k-points, on the structure relaxed from parallel spins. Some spins of a parallel start turned over by themselves, so there is no relaxed parallel state to compare with. The list leaves out further states, from +177 up."]}}